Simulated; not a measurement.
{"formula": "BaAu2Ga3", "space_group": "C2/m", "property": "plasma frequency and Fermi velocity", "method": {"name": "r²SCAN", "program": "The DFT code and BoltzTraP2 26.3.1", "known_error": "In our tests on 28 metals, its plasma frequencies missed the measured ones by 13% in the median and were mostly too high, most of all in the magnets Fe and FeSn, at 1.7 and 2.6 times the measured."}, "notes": ["BoltzTraP2 interpolated the bands from 1679 irreducible k-points. The sums over the Fermi surface are at 300 K, without spin–orbit coupling. The plasma frequency is Drude's, unscreened. All electrons are taken to have one mean free path λ, which isn't calculated. Correlations that make electrons heavier are left out."], "values": {"plasma_frequency_eV": 4.06, "rms_fermi_velocity_1e5_m_per_s": 5.86, "resistivity_times_mean_free_path_1e-16_ohm_m2": 18.9, "lowest_plasma_frequency_eV": 2.53, "highest_plasma_frequency_eV": 4.95, "resistivity_times_mean_free_path_along_best_axis_1e-16_ohm_m2": 12.9, "resistivity_times_mean_free_path_along_worst_axis_1e-16_ohm_m2": 41.8}, "structure": {"cell": {"a": 16.164, "b": 4.479, "c": 8.13, "beta": 112.18}, "sites": [["Ba", "4i", 0.1476, 0, 0.0867], ["Au", "4i", 0.1712, 0, 0.6184], ["Au", "4i", 0.4851, 0, 0.8116], ["Ga", "4i", 0.0094, 0, 0.3491], ["Ga", "4i", 0.3221, 0, 0.5619], ["Ga", "4i", 0.3727, 0, 0.2655]], "relaxed_in": "r²SCAN", "starting_structure": "a calculated one from the Alexandria database"}, "ground_state": {"method": "r²SCAN", "program": "dft", "energy_above_hull_meV_per_atom": 61, "magnetic_order": "none"}, "notes_on_the_results": {"notes": ["The plasma frequency is 4.95 eV along b, 4.29 at 6° from a and 2.53 at 6° from the normal to the ab plane, with a root mean square of 4.06. On their own k-mesh, these sums have 0.42 states per eV and atom at the Fermi level.", "The resistivity times λ is 12.9 × 10⁻¹⁶ Ω m² along b, 17.4 at 6° from a and 41.8 at 6° from the normal to the ab plane, with a harmonic mean of 18.9."]}, "run_times": {"this_property": ["r²SCAN single point with band energies, 8 runs (12 atoms, 200 k-points): from 18 s (bands at 86 k-points) to 46 s (bands at 839 k-points) on 16 vCPUs (AMD EPYC), summing to 3.9 min.", "BoltzTraP2, band interpolation and Boltzmann transport, 4 runs (12 atoms, 7 bands): from 3 s (86 irreducible k-points) to 15 s (1,679 irreducible k-points) on 4 vCPUs (AMD EPYC), summing to 28 s.", "Together these used 64 vCPU-minutes."]}}